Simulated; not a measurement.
{"material": "amorphous Zr₅₀Nb₂₉Ta₂₁", "nominal_atomic_percent": {"Nb": 29.0, "Ta": 21.0, "Zr": 50.0}, "how_its_cells_were_made": "The learned potential PET-MAD-S 1.6 cooled 6 melts of about 100 atoms (starting temperature 2100 to 2500 K) at 16 to 60 K/ps, with its pressure corrected to DFT's, to 45% of their starting temperature, and then to 300 K in a few ps. VASP, in r²SCAN at one k-point, without spin, then relaxed each glass's atoms and volume at 0 K. So fast a quench leaves more disorder than a real glass has, and the composition may really crystallise or unmix.", "cell": "Number 1 of 5. One cell's values scatter about the glass's.", "atoms_in_the_cell": {"Nb": 29, "Ta": 21, "Zr": 50}, "structure": {"method": "A learned potential's quench, relaxed in r²SCAN by VASP.", "cubic_cell_side_angstrom": 12.77, "positions_angstrom": {"Nb": [[9.11, 3.5, 12.21], [0.59, 4.91, 10.73], [2.93, 7.78, 6.26], [4.32, 2.98, 4.62], [7.54, 6.82, 9.04], [1.96, 6.69, 1.56], [4.61, 5.93, 6.16], [1.94, 11.64, 0.87], [1.29, 9.22, 12.1], [0.74, 2.06, 10.83], [6.42, 10.32, 0.13], [3.17, 11.11, 3.32], [9.2, 9.26, 1.86], [10.48, 7.73, 8.12], [2.6, 6.63, 11.48], [11.43, 7.33, 2.58], [3.04, 0.74, 9.5], [1.12, 3.11, 8.44], [4.75, 12.3, 1.12], [5.46, 0.37, 3.6], [8.91, 0.59, 4.98], [9.0, 2.07, 7.54], [5.42, 0.62, 11.3], [3.04, 4.68, 3.19], [6.49, 11.28, 5.91], [12.63, 6.45, 0.17], [6.36, 3.25, 11.7], [6.05, 1.94, 9.02], [6.05, 8.22, 5.33]], "Ta": [[7.44, 2.33, 3.11], [7.19, 1.12, 0.63], [11.31, 0.51, 8.82], [11.22, 9.03, 12.6], [0.27, 1.31, 0.88], [10.43, 10.98, 10.36], [11.07, 0.87, 11.63], [8.04, 4.01, 9.7], [7.28, 4.54, 1.35], [2.85, 1.11, 12.33], [0.84, 7.12, 4.2], [1.87, 3.89, 0.42], [11.39, 12.49, 5.88], [7.35, 5.97, 11.68], [4.1, 10.21, 5.81], [12.28, 5.47, 8.29], [11.95, 11.55, 0.54], [0.63, 12.34, 3.52], [0.33, 7.79, 7.01], [11.72, 3.68, 12.68], [10.97, 3.15, 9.76]], "Zr": [[8.6, 8.64, 11.33], [3.78, 9.13, 0.87], [0.27, 4.35, 2.91], [9.08, 11.5, 12.71], [6.62, 4.31, 7.05], [7.93, 11.99, 2.64], [11.29, 5.74, 5.3], [3.77, 3.05, 7.5], [11.68, 10.4, 7.83], [2.3, 9.82, 8.54], [3.46, 3.49, 10.75], [0.63, 11.84, 10.73], [11.64, 2.82, 6.68], [5.14, 8.55, 8.1], [5.25, 8.18, 11.08], [1.33, 2.15, 5.22], [1.11, 12.76, 7.51], [4.58, 5.66, 0.42], [10.36, 5.96, 10.67], [3.47, 0.29, 5.64], [9.62, 6.53, 0.63], [9.94, 1.33, 1.49], [8.57, 7.11, 3.52], [3.78, 7.75, 3.53], [1.65, 4.96, 5.97], [8.15, 9.4, 8.02], [8.84, 3.78, 5.03], [8.34, 6.9, 6.18], [3.72, 10.98, 11.13], [12.72, 8.05, 10.03], [6.96, 11.0, 10.28], [0.71, 9.42, 2.28], [8.76, 10.22, 5.08], [9.64, 4.89, 7.7], [6.43, 1.53, 6.04], [6.62, 7.64, 1.28], [8.7, 12.13, 7.76], [11.08, 8.75, 5.15], [5.21, 5.38, 9.61], [2.45, 6.28, 8.7], [5.97, 9.95, 3.09], [2.63, 1.45, 2.61], [8.52, 1.1, 10.43], [10.87, 11.2, 3.18], [4.81, 2.76, 1.35], [1.1, 10.2, 5.47], [4.92, 11.89, 8.25], [11.43, 1.84, 3.82], [6.06, 5.23, 3.77], [10.05, 4.36, 2.43]]}}, "density": {"method": "The volume that VASP's r²SCAN gave after the learned potential's quench.", "known_error": "Against 31 measured amorphous metals it was 3% high on average, and its root-mean-square error in a change was 9%.", "g_per_cm3": 8.82}, "resistivity": {"method": "Calculated by the Kubo–Greenwood formula, in r²SCAN without spin, by our plane-wave PAW DFT code, at 500 eV on a shifted 3×3×3 mesh. The formula's delta function is broadened to a half-width of 0.1 eV at 1/e of its height. The conductivity is averaged over the axes. The structure is VASP's relaxed one, with no thermal motion, so the temperature enters only by the Fermi function. Spin–orbit coupling, localisation beyond the cell, and a real sample's impurities, voids and surfaces are left out.", "known_error": "It narrowly missed our bar on 93 measured amorphous metals with under 40% of Mn, Fe and Co. It was about 10% low on average, and the root-mean-square error of the logarithm was 26% (32% among films), against 53% for one constant. By a split made afterwards, the 71 that are based on transition metals give 21% against 28%, with 83% of clearly different pairs in the right order, where our bar is 85%. All ten that measure over 300 µΩ cm came out at 0.4 to 0.7 of that. Only one of the 93 held nitrogen, and none was a boride or phosphide of an early transition metal.", "cautions": ["Some of these results are doubtful; see the notes after them."], "at_300_k_microohm_cm": 134.0, "at_other_broadenings_microohm_cm": {"0.05 eV": 134.0, "0.2 eV": 129.0, "0.4 eV": 124.0}, "notes_on_the_results": {"cautions": ["In this cell, Bragg reflections are stronger than in most of our glasses, and such partial order can lower the resistivity.", "Among the checked alloys that were calculated at 100 to 200 µΩ cm, one constant did as well as this method (22%), so a small difference from another such alloy may not be real."]}}, "density_of_states": {"method": "Our sums over the same levels, in r²SCAN without spin, by our plane-wave PAW DFT code, each broadened by exp(−x²/s²) with s = 0.15 eV, and counting both spins.", "known_error": "It wasn't checked against measurements. A measured Sommerfeld coefficient is larger than the bare one, by the electrons' coupling to vibrations and spins.", "at_the_fermi_level_per_ev_and_atom": 1.1}, "run_times": ["r²SCAN ground state and Kubo–Greenwood sums in our DFT code (100 atoms): 418 s on 16 vCPUs (AMD EPYC)."]}